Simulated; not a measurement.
{"series": "Wet etching by H₃PO₄, with no further water molecules: Ga(OH)₂(H₂O) bound to an element of group V", "what_changes": "the group that leaves", "about": "These values are gathered from the members' own records, and the series may have further members that aren't given here. A pair of members is compared in the methods that have both. The methods disagree on it if two put it in opposite orders, each by more than any stated margin, and it's otherwise too close to tell if one is within that margin. Signs are counted likewise. A percentage is null where the mean size is within the margin. Agreement between methods doesn't show that they're right.", "quantities": [{"quantity": "the free-energy barrier at 25 °C, in kJ/mol, as the largest rise from the separate reactants, their complex or an intermediate", "methods_and_checks": ["Each cluster is a free molecule, whose name gives the bond that breaks after a dash, or as atoms 1 and 2 of its SMILES, and one step's rate isn't a film's etch rate. The functionals' values are def2-TZVPD single points by PySCF 2.15.1, in SMD water unless another continuum is named, on B3LYP-D4's structures, which a learned potential proposed, and with B3LYP-D4's vibrations. Any CCSD(T) is Psi4 1.11's DLPNO, with MP2's correction to the basis limit and ωB97M-V's solvation. The separate reactants are the cluster alone, and the etchant with its waters, each at 1 mol/L but for water, which is pure. Every method's barrier is along the path whose top is the lowest found by ωB97M-V, though it may start from a minimum beside that path, and every method's highest free energy is on that same path, which needn't be the lowest by the other methods. These calculations missed their check against measurements. ωB97M-V's barriers are 13 kJ/mol (17%) off on average for molecules in water, and order 49 of 53 clearly different pairs rightly, but its differences are about as far off as the measured ones are large. Against films' etch rates it's 27 kJ/mol (30%) off for Si, Ge and their compounds, and 44 (54%) too low for metals' oxides. It orders only 24 of 35 clear pairs of films rightly, and wrongly makes nitride faster than silica in dilute HF, and Ge slower than Si in H₂O₂.", "A metal starts with at most four neighbours here, fewer than it has in many solids, and so may react far more easily than its film. Its levels include its uptake of water, which is taken to be fast, so they aren't like for like with a nonmetal's. It can take up only the case's own few waters, which it shares with any second metal, so it may still have too few."], "members": [{"member": "Ga(OH)₂(H₂O)–PH₂", "note": "Binding first.", "ωB97M-V": 64.0, "PBE0-D3(BJ)": 49.0, "r²SCAN-D4": 44.4, "LC-ωPBE-D3(BJ)": 47.5, "ωB97M-V in C-PCM": 56.0}, {"member": "Ga(OH)₂(H₂O)–AsH₂", "note": "Binding first.", "ωB97M-V": 74.2, "PBE0-D3(BJ)": 63.1, "r²SCAN-D4": 60.9, "LC-ωPBE-D3(BJ)": 57.5, "ωB97M-V in C-PCM": 85.6}], "agreement": {"margin": 4.0, "all methods": {"on_each_member's_sign": {"agree": 2, "disagree": 0}, "on_each_pair's_order": {"agree": 1, "disagree": 0}}, "PBE0-D3(BJ) against ωB97M-V": {"on_each_member's_sign": {"agree": 2, "disagree": 0}, "on_each_pair's_order": {"agree": 1, "disagree": 0}, "mean_difference": -13.1, "mean_absolute_difference_as_percent_of_the_mean_size": 18.9, "mean_absolute_difference_in_changes_between_members_as_percent_of_their_mean_size": 38.2}, "r²SCAN-D4 against ωB97M-V": {"on_each_member's_sign": {"agree": 2, "disagree": 0}, "on_each_pair's_order": {"agree": 1, "disagree": 0}, "mean_difference": -16.5, "mean_absolute_difference_as_percent_of_the_mean_size": 23.8, "mean_absolute_difference_in_changes_between_members_as_percent_of_their_mean_size": 61.8}, "LC-ωPBE-D3(BJ) against ωB97M-V": {"on_each_member's_sign": {"agree": 2, "disagree": 0}, "on_each_pair's_order": {"agree": 1, "disagree": 0}, "mean_difference": -16.6, "mean_absolute_difference_as_percent_of_the_mean_size": 24.0, "mean_absolute_difference_in_changes_between_members_as_percent_of_their_mean_size": 2.0}, "ωB97M-V in C-PCM against ωB97M-V": {"on_each_member's_sign": {"agree": 2, "disagree": 0}, "on_each_pair's_order": {"agree": 1, "disagree": 0}, "mean_difference": 1.7, "mean_absolute_difference_as_percent_of_the_mean_size": 14.0, "mean_absolute_difference_in_changes_between_members_as_percent_of_their_mean_size": 190.2}}}, {"quantity": "the path's highest free energy above the separate reactants at 25 °C, in kJ/mol", "methods_and_checks": ["Each cluster is a free molecule, whose name gives the bond that breaks after a dash, or as atoms 1 and 2 of its SMILES, and one step's rate isn't a film's etch rate. The functionals' values are def2-TZVPD single points by PySCF 2.15.1, in SMD water unless another continuum is named, on B3LYP-D4's structures, which a learned potential proposed, and with B3LYP-D4's vibrations. Any CCSD(T) is Psi4 1.11's DLPNO, with MP2's correction to the basis limit and ωB97M-V's solvation. The separate reactants are the cluster alone, and the etchant with its waters, each at 1 mol/L but for water, which is pure. Every method's barrier is along the path whose top is the lowest found by ωB97M-V, though it may start from a minimum beside that path, and every method's highest free energy is on that same path, which needn't be the lowest by the other methods. These calculations missed their check against measurements. ωB97M-V's barriers are 13 kJ/mol (17%) off on average for molecules in water, and order 49 of 53 clearly different pairs rightly, but its differences are about as far off as the measured ones are large. Against films' etch rates it's 27 kJ/mol (30%) off for Si, Ge and their compounds, and 44 (54%) too low for metals' oxides. It orders only 24 of 35 clear pairs of films rightly, and wrongly makes nitride faster than silica in dilute HF, and Ge slower than Si in H₂O₂.", "A metal starts with at most four neighbours here, fewer than it has in many solids, and so may react far more easily than its film. Its levels include its uptake of water, which is taken to be fast, so they aren't like for like with a nonmetal's. It can take up only the case's own few waters, which it shares with any second metal, so it may still have too few."], "members": [{"member": "Ga(OH)₂(H₂O)–PH₂", "ωB97M-V": 18.9, "PBE0-D3(BJ)": -3.7, "r²SCAN-D4": -6.6, "LC-ωPBE-D3(BJ)": 0.6, "ωB97M-V in C-PCM": 11.9}, {"member": "Ga(OH)₂(H₂O)–AsH₂", "ωB97M-V": 25.8, "PBE0-D3(BJ)": 4.9, "r²SCAN-D4": 3.4, "LC-ωPBE-D3(BJ)": 6.5, "ωB97M-V in C-PCM": 31.8}], "agreement": {"margin": 4.0, "all methods": {"on_each_member's_sign": {"agree": 0, "disagree": 1, "too_close_to_tell": 1}, "on_each_pair's_order": {"agree": 1, "disagree": 0}}, "PBE0-D3(BJ) against ωB97M-V": {"on_each_member's_sign": {"agree": 1, "disagree": 0, "too_close_to_tell": 1}, "on_each_pair's_order": {"agree": 1, "disagree": 0}, "mean_difference": -21.8, "mean_absolute_difference_as_percent_of_the_mean_size": 97.3, "mean_absolute_difference_in_changes_between_members_as_percent_of_their_mean_size": 24.6}, "r²SCAN-D4 against ωB97M-V": {"on_each_member's_sign": {"agree": 0, "disagree": 1, "too_close_to_tell": 1}, "on_each_pair's_order": {"agree": 1, "disagree": 0}, "mean_difference": -24.0, "mean_absolute_difference_as_percent_of_the_mean_size": 107.2, "mean_absolute_difference_in_changes_between_members_as_percent_of_their_mean_size": 44.9}, "LC-ωPBE-D3(BJ) against ωB97M-V": {"on_each_member's_sign": {"agree": 1, "disagree": 0, "too_close_to_tell": 1}, "on_each_pair's_order": {"agree": 1, "disagree": 0}, "mean_difference": -18.8, "mean_absolute_difference_as_percent_of_the_mean_size": 84.1, "mean_absolute_difference_in_changes_between_members_as_percent_of_their_mean_size": 14.5}, "ωB97M-V in C-PCM against ωB97M-V": {"on_each_member's_sign": {"agree": 2, "disagree": 0}, "on_each_pair's_order": {"agree": 1, "disagree": 0}, "mean_difference": -0.5, "mean_absolute_difference_as_percent_of_the_mean_size": 29.1, "mean_absolute_difference_in_changes_between_members_as_percent_of_their_mean_size": 188.4}}}, {"quantity": "the free energy of the whole reaction with the neutral reagent, between separate molecules with no explicit water at 25 °C, in kJ/mol", "methods_and_checks": ["Each cluster is a free molecule, whose name gives the bond that breaks after a dash, or as atoms 1 and 2 of its SMILES, and one step's rate isn't a film's etch rate. The functionals' values are def2-TZVPD single points by PySCF 2.15.1, in SMD water unless another continuum is named, on B3LYP-D4's structures, which a learned potential proposed, and with B3LYP-D4's vibrations. Any CCSD(T) is Psi4 1.11's DLPNO, with MP2's correction to the basis limit and ωB97M-V's solvation. The separate reactants are the cluster alone, and the etchant with its waters, each at 1 mol/L but for water, which is pure.", "Against eight measured equilibria, ωB97M-V's net reactions are 28 kJ/mol (109%) too favourable for the four in which HF replaces a borate's OH, and 6 (47%) off on average for the rest."], "members": [{"member": "Ga(OH)₂(H₂O)–PH₂", "ωB97M-V": -54.9, "PBE0-D3(BJ)": -47.9, "r²SCAN-D4": -54.7, "LC-ωPBE-D3(BJ)": -55.5, "CCSD(T)": -52.4, "ωB97M-V in C-PCM": -61.3}, {"member": "Ga(OH)₂(H₂O)–AsH₂", "ωB97M-V": -39.3, "PBE0-D3(BJ)": -33.2, "r²SCAN-D4": -40.7, "LC-ωPBE-D3(BJ)": -42.1, "CCSD(T)": -36.9, "ωB97M-V in C-PCM": -44.6}], "agreement": {"margin": 4.0, "all methods": {"on_each_member's_sign": {"agree": 2, "disagree": 0}, "on_each_pair's_order": {"agree": 1, "disagree": 0}}, "PBE0-D3(BJ) against ωB97M-V": {"on_each_member's_sign": {"agree": 2, "disagree": 0}, "on_each_pair's_order": {"agree": 1, "disagree": 0}, "mean_difference": 6.55, "mean_absolute_difference_as_percent_of_the_mean_size": 13.9, "mean_absolute_difference_in_changes_between_members_as_percent_of_their_mean_size": 5.8}, "r²SCAN-D4 against ωB97M-V": {"on_each_member's_sign": {"agree": 2, "disagree": 0}, "on_each_pair's_order": {"agree": 1, "disagree": 0}, "mean_difference": -0.6, "mean_absolute_difference_as_percent_of_the_mean_size": 1.7, "mean_absolute_difference_in_changes_between_members_as_percent_of_their_mean_size": 10.3}, "LC-ωPBE-D3(BJ) against ωB97M-V": {"on_each_member's_sign": {"agree": 2, "disagree": 0}, "on_each_pair's_order": {"agree": 1, "disagree": 0}, "mean_difference": -1.7, "mean_absolute_difference_as_percent_of_the_mean_size": 3.6, "mean_absolute_difference_in_changes_between_members_as_percent_of_their_mean_size": 14.1}, "CCSD(T) against ωB97M-V": {"on_each_member's_sign": {"agree": 2, "disagree": 0}, "on_each_pair's_order": {"agree": 1, "disagree": 0}, "mean_difference": 2.45, "mean_absolute_difference_as_percent_of_the_mean_size": 5.2, "mean_absolute_difference_in_changes_between_members_as_percent_of_their_mean_size": 0.6}, "ωB97M-V in C-PCM against ωB97M-V": {"on_each_member's_sign": {"agree": 2, "disagree": 0}, "on_each_pair's_order": {"agree": 1, "disagree": 0}, "mean_difference": -5.85, "mean_absolute_difference_as_percent_of_the_mean_size": 12.4, "mean_absolute_difference_in_changes_between_members_as_percent_of_their_mean_size": 7.1}}}]}